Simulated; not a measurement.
{"formula": "CaLa3Ru", "space_group": "P1", "property": "plasma frequency and Fermi velocity", "method": {"name": "r²SCAN", "program": "The DFT code and BoltzTraP2 26.3.1", "known_error": "In our tests on 28 metals, its plasma frequencies missed the measured ones by 13% in the median and were mostly too high, most of all in the magnets Fe and FeSn, at 1.7 and 2.6 times the measured."}, "notes": ["BoltzTraP2 interpolated the bands from 2382 irreducible k-points. The sums over the Fermi surface are at 300 K, without spin–orbit coupling. The plasma frequency is Drude's, unscreened. All electrons are taken to have one mean free path λ, which isn't calculated. Correlations that make electrons heavier are left out."], "structure": {"cell": {"a": 6.88, "b": 7.601, "c": 7.92, "alpha": 74.6, "beta": 88.51, "gamma": 63.91}, "sites": [["Ca", "1a", 0, 0, 0], ["Ca", "1a", 0.0713, 0.5075, 0.8775], ["La", "1a", 0.0728, 0.5057, 0.3789], ["La", "1a", 0.4917, 0.0106, 0.737], ["La", "1a", 0.4963, 0.9989, 0.2442], ["La", "1a", 0.5615, 0.5135, 0.1155], ["La", "1a", 0.5708, 0.5022, 0.6383], ["La", "1a", 0.9881, 0.0062, 0.4961], ["Ru", "1a", 0.3023, 0.7362, 0.3255], ["Ru", "1a", 0.529, 0.2601, 0.444]], "relaxed_in": "r²SCAN", "starting_structure": "a calculated one from the Alexandria database"}, "values": {"plasma_frequency_eV": 1.56, "rms_fermi_velocity_1e5_m_per_s": 1.87, "resistivity_times_mean_free_path_1e-16_ohm_m2": 41.3, "lowest_plasma_frequency_eV": 1.35, "highest_plasma_frequency_eV": 1.71, "resistivity_times_mean_free_path_along_best_axis_1e-16_ohm_m2": 34.4, "resistivity_times_mean_free_path_along_worst_axis_1e-16_ohm_m2": 54.5}, "ground_state": {"method": "r²SCAN", "program": "dft", "energy_above_hull_meV_per_atom": 40, "magnetic_order": "none"}, "notes_on_the_results": {"notes": ["The plasma frequency is 1.71 eV at 7° from the normal to the ac plane, 1.60 at 9° from a and 1.35 at 5° from c, with a root mean square of 1.56. On their own k-mesh, these sums have 0.95 states per eV and atom at the Fermi level.", "The resistivity times λ is 34.4 × 10⁻¹⁶ Ω m² at 13° from the normal to the ac plane, 39.7 at 13° from a and 54.5 at 3° from c, with a harmonic mean of 41.3."]}, "run_times": {"this_property": ["r²SCAN single point with band energies, 8 runs (10 atoms, 150 k-points): from 41 s (bands at 110 k-points) to 2.6 min (bands at 1,191 k-points) on 16 vCPUs (Intel Xeon), summing to 12 min.", "BoltzTraP2, band interpolation and Boltzmann transport, 4 runs (10 atoms, 8 bands): from 3 s (316 irreducible k-points) to 21 s (2,382 irreducible k-points) on 4 vCPUs (Intel Xeon), summing to 32 s.", "Together these used 3.1 vCPU-hours."]}}